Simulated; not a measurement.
{"formula": "Zn2In2S5", "space_group": "P6_3mc", "property": "dielectric response", "method": {"name": "r²SCAN perturbation theory for the field, and r²SCAN+rVV10 finite displacements for the vibrations, at 0 K", "program": "dft", "known_error": "In our tests against measurements, in r²SCAN, electronic permittivities of main-group and closed-shell compounds were typically 4% too high (65 crystals), and static ones under 20 were 4% off (85, mostly measured at room temperature)."}, "notes": ["In our tests on crystals that have gaps under 1.5 eV and no Pb or Bi, the electronic permittivity was up to 40% off.", "The indices and the reflectance, at normal incidence, hold well below the gap and above the vibrations, and the polarisability is by Clausius and Mossotti's relation. A single permittivity is a mean over directions, and the single index and the reflectance follow from the mean electronic permittivity. The principal indices are listed lowest first, and the birefringence is their spread.", "Tensors have x along a and y in the plane of a and b, and a Born tensor is that of the atom at its site's listed position, with a row for each direction of the field. An element's sites are numbered in the structure's order.", "The listed frequencies are harmonic, at Γ and transverse, with each degenerate set given once. Stability away from Γ wasn't calculated.", "The static permittivity is for a cell that keeps its shape, so it leaves out any part from a piezoelectric strain."], "caution": "Some of these results are doubtful; see the notes after them.", "values": {"static_permittivity": 12.4, "electronic_permittivity": 7.28, "ionic_permittivity": 5.14, "refractive_index": 2.7, "principal_refractive_indices": [2.639, 2.639, 2.815], "birefringence": 0.176, "reflectance_below_the_gap": 0.211, "electronic_polarisability_Å3_per_formula_unit": 31.7, "static_permittivity_tensor": [[12.2, 0, 0], [0, 12.2, 0], [0, 0, 12.9]], "electronic_permittivity_tensor": [[6.96, 0, 0], [0, 6.96, 0], [0, 0, 7.92]], "born_charges_e": [{"site": "Zn1", "mean": 2.13, "tensor": [[2.04, 0, 0], [0, 2.04, 0], [0, 0, 2.33]]}, {"site": "Zn2", "mean": 2.08, "tensor": [[1.94, 0, 0], [0, 1.94, 0], [0, 0, 2.35]]}, {"site": "In1", "mean": 3.51, "tensor": [[3.95, 0, 0], [0, 3.95, 0], [0, 0, 2.64]]}, {"site": "In2", "mean": 2.83, "tensor": [[2.74, 0, 0], [0, 2.74, 0], [0, 0, 3.02]]}, {"site": "S1", "mean": -1.41, "tensor": [[-2.0, 0, 0], [0, -2.0, 0], [0, 0, -0.22]]}, {"site": "S2", "mean": -2.34, "tensor": [[-2.03, 0, 0], [0, -2.03, 0], [0, 0, -2.96]]}, {"site": "S3", "mean": -2.33, "tensor": [[-2.36, 0, 0], [0, -2.36, 0], [0, 0, -2.25]]}, {"site": "S4", "mean": -2.23, "tensor": [[-2.01, 0, 0], [0, -2.01, 0], [0, 0, -2.69]]}, {"site": "S5", "mean": -2.26, "tensor": [[-2.28, 0, 0], [0, -2.28, 0], [0, 0, -2.22]]}], "infrared_active_frequencies_cm-1": [33, 43, 51, 93, 117, 169, 184, 195, 229, 232, 262, 294, 306, 308, 338, 401], "permittivity_that_each_adds": [0.08, 0.0, 0.23, 0.08, 0.0, 0.83, 0.14, 0.92, 1.33, 0.32, 0.04, 0.46, 0.24, 0.37, 0.04, 0.07], "other_optical_frequencies_cm-1": [19, 22, 43, 47, 50, 68, 129, 169, 183, 220, 229, 232, 264, 294, 306, 328, 345, 410], "highest_polar_longitudinal_frequency_cm-1": 410}, "structure": {"cell": {"a": 3.864, "c": 30.315}, "sites": [["Zn", "2b", "1/3", "2/3", 0], ["Zn", "2b", "1/3", "2/3", 0.2538], ["In", "2a", 0, 0, 0.3763], ["In", "2b", "1/3", "2/3", 0.6433], ["S", "2b", "1/3", "2/3", 0.1096], ["S", "2b", "1/3", "2/3", 0.3273], ["S", "2b", "1/3", "2/3", 0.5207], ["S", "2b", "1/3", "2/3", 0.7255], ["S", "2b", "1/3", "2/3", 0.919]], "relaxed_in": "r²SCAN+rVV10", "starting_structure": "a calculated one from the Materials Project"}, "ground_state": {"method": "r²SCAN+rVV10", "program": "dft", "energy_above_hull_meV_per_atom": 85, "magnetic_order": "none"}, "notes_on_the_results": {"notes": ["The least direct gap is only 0.38 eV in r²SCAN+rVV10, whose gaps are usually too narrow, so the electronic permittivity and the figures that grow with it may be too large. In our tests r²SCAN's ε∞ was 7% above measurement in GaAs, but 29% in Cu₂O, whose band edge has d states.", "Of the 5.14 that the ions add to the mean permittivity, 1.33 comes from the vibration at 229 cm⁻¹ (kinetic energy 78% S and 20% In), 0.92 from that at 195 cm⁻¹ (61% S and 38% Zn) and 0.83 from that at 169 cm⁻¹ (90% S). The lowest vibration that adds 0.1 or more is at 51 cm⁻¹ (46% Zn, 31% In and 23% S), and adds 0.23. The polar vibrations' mean frequency, weighted by what each adds and taken over inverse squares, is 160 cm⁻¹. That leaves out those under 51 cm⁻¹, which together add only 0.08.", "The lowest optical vibration's kinetic energy is 47% In, 31% S and 22% Zn, and the highest one's 82% S and 16% Zn.", "The lowest frequency is too near zero to tell whether the crystal would distort, since for such a vibration a real one under 20 cm⁻¹ can't be told from an imaginary one.", "The remaining notes are on the crystal's structure and ground state.", "In r²SCAN+rVV10, a gap as narrow as this crystal's is often half the real one, or less."]}, "run_times": {"this_property": ["r²SCAN+rVV10 finite-difference Γ-point phonons with their ground state (18 atoms, 200 k-points): 3.5 min on 16 vCPUs (AMD EPYC).", "r²SCAN DFPT permittivity and Born charges with their ground state (18 atoms, 200 k-points, further k-points of its own for the field's response): 6 s on one H100 GPU.", "Together these used 57 vCPU-minutes and 6 s of an H100."]}}